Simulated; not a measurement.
{"formula": "Cs2GeBr2Cl4", "space_group": "I4/mmm", "property": "refractive index and optical absorption", "method": {"name": "r²SCAN+rVV10 by independent particles, moved to HSE06's gap, without excitons, local fields, phonons or spin–orbit coupling", "program": "dft", "known_error": "In our tests on 54 crystals with direct gaps over 1.2 eV, it missed the refractive index measured below the gap by 3% on average, while Abbe numbers were about a quarter too high, and absorption near the edge was often only half the measured."}, "notes": ["The onsets share the error of HSE06's gap. In our tests on 31 oxides and halides of Zn, Cd, Ga, In, Ge, Sn or Sb, HSE06's gap was nearly always narrower than the measured one, by 0.55 eV on average.", "The remaining notes are on the crystal's structure and ground state.", "The gap of a halide in r²SCAN+rVV10 is typically 25 to 35% too narrow, by our tests."], "caution": "Some of these results are doubtful; see the notes after them.", "structure": {"cell": {"a": 7.407, "c": 9.997}, "sites": [["Cs", "4d", 0, 0.5, 0.25], ["Ge", "2a", 0, 0, 0], ["Br", "4e", 0, 0, 0.2482], ["Cl", "8h", 0.2218, 0.2218, 0]], "relaxed_in": "r²SCAN+rVV10", "starting_structure": "a calculated one from the Alexandria database"}, "values": {"refractive_index_at_long_wavelengths": 1.82, "electronic_permittivity": 3.31, "refractive_index_at_589_nm": 1.87, "refractive_index_at_589_nm_by_polarisation": {"across c": 1.84, "along c": 1.91}, "birefringence_at_long_wavelengths": 0.047, "birefringence_at_589_nm": 0.063, "abbe_number": null, "onset_of_direct_absorption_at_1_per_μm_eV": 3.13, "onset_above_band_gap_eV": 0.5, "onset_of_direct_absorption_at_10_per_μm_eV": 3.97, "direct_absorption_at_589_nm_per_μm": 0, "efficiency_of_an_ideal_solar_cell_0.5_μm_thick_by_direct_absorption_percent": 2.9}, "ground_state": {"method": "r²SCAN+rVV10", "program": "dft", "energy_above_hull_meV_per_atom": 4, "magnetic_order": "none"}, "notes_on_the_results": {"notes": ["Every transition is moved up by 0.84 eV, which makes the least direct gap 2.63 eV, as in HSE06. That is also its band gap.", "The transition across r²SCAN+rVV10's least direct gap, at Γ, is forbidden or nearly so: its Kane energy 2|p|²/m is under 0.01 eV. No transition at that point up to 3.0 eV higher has a mean Kane energy of 1 eV.", "Direct absorption that is under 1 per μm, but can still matter in a thick piece, begins at the least direct gap of 2.63 eV.", "Some polarisation reaches 1 per μm at 3.10 eV, and at 3.20 eV all of them do, a spread of 0.10 eV. By axis, it is first reached at 3.10 eV across c and 3.20 eV along c.", "Up to 10 eV, the mean ε₂, smoothed by 0.1 eV, has peaks of 0.98 at 4.1 eV, 3.8 at 7.1 eV and 5.3 at 9.4 eV.", "The mean index rises by 0.0410 from 656 to 486 nm, for an Abbe number of 21.1, which doesn't count, since the crystal absorbs at or near those wavelengths.", "Sunlight (AM1.5G) offers 4.7 mA/cm² above the band gap of 2.63 eV, of which a film 500 nm thick on a mirror, with no reflection at its front, absorbs 1.4. With only the radiative loss of a perfect absorber with that gap, a film's efficiency would be 2.9%.", "Spin–orbit coupling, which is left out, narrows the least direct gap by 0.11 eV, and may move the onsets by as much."]}, "run_times": {"this_property": ["HSE06 single point with band energies (9 atoms, 45 k-points, bands at 4 k-points): 16 s on 16 vCPUs (Intel Xeon).", "r²SCAN+rVV10 single point with independent-particle optics (9 atoms, 75 k-points, 86 bands, k·p interpolation between the k-points): 48 s on 4 vCPUs (Intel Xeon).", "r²SCAN+rVV10 single point with independent-particle optics (9 atoms, 75 k-points, 1 k-point for the optics, 18 empty bands): 28 s on 4 vCPUs (Intel Xeon).", "Together these used 9.3 vCPU-minutes."]}}